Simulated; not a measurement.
{"formula": "NiCu2Au", "space_group": "I-4m2", "property": "electric field gradients and quadrupole couplings", "method": {"name": "r²SCAN", "program": "our DFT code", "known_error": "These runs use's own PAW data, which differ from the ground state's."}, "notes": ["The gradients are for atoms at rest. Vzz is the tensor's principal value of largest size. A coupling is the size of eQVzz/h, for the isotope's tabulated quadrupole moment Q (Stone, IAEA, INDC(NDS)-0833, 2021). A site's number counts its element's sites in the structure's order.", "Spin–orbit coupling is left out, which can move the gradients at and beside Au. In our tests it moved some heavy elements' by next to nothing, and Bi's in Bi₂Se₃ by over half.", "At Ni, Cu1 and Cu2, a coarser mesh of k-points may change the gradient by up to a quarter, or by 0.04 × 10²¹ V/m² where it is small."], "values": {"sites": {"Ni": {"Vzz_1e21_V_per_m2": -0.99, "asymmetry": 0.0, "isotope": "61Ni", "quadrupole_coupling_size_MHz": 3.86, "highest_NQR_line_MHz": 1.93}, "Cu1": {"Vzz_1e21_V_per_m2": 0.76, "asymmetry": 0.0, "isotope": "63Cu", "quadrupole_coupling_size_MHz": 4.06, "highest_NQR_line_MHz": 2.03}, "Cu2": {"Vzz_1e21_V_per_m2": 1.11, "asymmetry": 0.0, "isotope": "63Cu", "quadrupole_coupling_size_MHz": 5.91, "highest_NQR_line_MHz": 2.96}, "Au": {"Vzz_1e21_V_per_m2": -4.08, "asymmetry": 0.0, "Vzz_axis": "along c", "isotope": "197Au", "quadrupole_coupling_size_MHz": 54.0, "highest_NQR_line_MHz": 27.0}}}, "structure": {"cell": {"a": 3.727, "c": 7.328}, "sites": [["Ni", "2a", 0, 0, 0], ["Cu", "2b", 0, 0, 0.5], ["Cu", "2c", 0, 0.5, 0.25], ["Au", "2d", 0, 0.5, 0.75]], "relaxed_in": "r²SCAN", "starting_structure": "a calculated one from the Alexandria database"}, "ground_state": {"method": "r²SCAN", "program": "our DFT code", "energy_above_hull_meV_per_atom": 67, "magnetic_order": "none"}, "notes_on_the_results": {"notes": ["By Löwdin's projections in our DFT code, Au's d orbitals hold 9.72 electrons, and dxy + dx²−y² − (dxz + dyz)/2 − dz² is 0.00, with z along the axis of Vzz. These counts move charge from anions to cations, so they compare only between sites with like neighbours, and to about 0.03 electron. A positive imbalance makes Vzz more positive, but uneven p orbitals, which aren't counted, often outweigh it.", "The gradient at Au is less sure than the known error says. Those of linear gold(I) were 11 to 38% too small, and those of square-planar gold(III) up to 1.9 mm/s off, most of all where the measured one is near zero.", "The gradient at Ni is less sure than the known error says. In our repeats of gradients over 0.3 × 10²¹ V/m² that passed our other checks, our DFT code's and VASP's sizes differed by over a quarter at 17 of 48 sites of Ni, against 4% of the sites of most other elements."]}, "run_times": {"this_property": ["Our DFT code, r²SCAN single point with electric field gradients (4 atoms, 21,296 k-points): 3.1 min on 4 vCPUs (Intel Xeon).", "Our DFT code, r²SCAN single point with electric field gradients on a coarser k-mesh as a check (4 atoms, 7,776 k-points): 36 s on 4 vCPUs (Intel Xeon).", "Our DFT code, r²SCAN single point (4 atoms, 4,500 k-points): 51 s on 4 vCPUs (Intel Xeon).", "Together these used 18 vCPU-minutes."]}}